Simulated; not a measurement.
{"formula": "Ba3Pu4O12", "space_group": "C2/m", "property": "magnetic ground state among collinear orders", "method": {"name": "r²SCAN+U (U = 1 eV on Pu)", "program": "dft", "known_error": "Our tests don't give its error for the magnetic order of a compound of Np or Pu, and it can choose the wrong order, or give one to a crystal that really has none."}, "notes": ["The moments are spins alone, and a site's is that within a sphere whose radius is about 0.4 of its atom's shortest bond.", "A label such as Pu2 counts that element's sites, in the structure's order.", "The values with spin–orbit coupling rest on a further run, with no atom moved and the spins started along c. All the others leave it out. A small change in an actinide's spin doesn't show that the coupling matters little.", "The moments on plutonium are the spins alone, without the orbital moment, which opposes the spin and is usually as large or larger. The real moments on plutonium, and their order, may be quite different, or they may vanish.", "With spin–orbit coupling a gap in r²SCAN+U is usually too narrow, so it needn't be nearer the real one than the gap without.", "With a U, an order of the f orbitals can distort a crystal far more than it really does."], "caution": "Some of these results are doubtful; see the notes after them.", "values": {"magnetic_order": "antiferromagnetic", "kind_of_order_is_decided_in_this_method": true, "net_moment_μB_per_formula_unit": 0.0, "site_moments_μB": {"Pu2": [3.49, -3.49], "Pu1": [2.8, -2.8], "O4": [0.06, -0.06]}, "with_spin_orbit": {"sizes_of_spin_moments_μB": {"Pu": {"from": 2.62, "to": 3.32}}}, "without_it_on_the_same_k_points": {"sizes_of_spin_moments_μB": {"Pu": {"from": 2.8, "to": 3.49}}}}, "structure": {"cell": {"a": 12.19, "b": 8.672, "c": 8.675, "beta": 134.6}, "sites": [["Ba", "2a", 0, 0, 0], ["Ba", "2b", 0, 0.5, 0], ["Ba", "2c", 0, 0, 0.5], ["Pu", "4e", 0.25, 0.25, 0], ["Pu", "4f", 0.25, 0.25, 0.5], ["O", "4i", 0.214, 0, 0.4563], ["O", "4i", 0.2237, 0, 0.9833], ["O", "8j", 0.0069, 0.2583, 0.7859], ["O", "8j", 0.2423, 0.221, 0.7486]], "relaxed_in": "r²SCAN+U (U = 1 eV on Pu)", "starting_structure": "a calculated one from the Alexandria database"}, "ground_state": {"method": "r²SCAN+U", "program": "dft", "energy_above_hull_meV_per_atom": 59}, "notes_on_the_results": {"notes": ["By their coarse meshes of k-points, the list's energies can be several meV off.", "The crystal's relaxation began in space group Im-3 with 19 atoms in the primitive cell, and didn't keep that symmetry.", "Spins are opposed in all of the Pu1–Pu1 pairs at 4.34 Å and in all of the Pu2–Pu2 pairs at 4.34 Å. The spins form alternating (110) layers, 3.1 Å apart. The pairs that O bridges at over 140° are Pu–O–Pu at 4.34 Å (163 to 167°), 2/3 opposed.", "This is the lowest state found from 18 collinear starts. The list's distances and energies, per Pu, are from rougher runs with fewer k-points, on the structure relaxed from parallel spins. With the two compared states relaxed and with the full k-points, this state lies 10.4 meV per Pu below parallel spins. The list leaves out further states, from −0.6 up.", "The electrons with a U may settle in several states, and this is the lowest that a search found in this cell. The orbitals with a U have less symmetry than the starting structure, and the atoms were free to follow. A run that starts from free atoms' orbitals, with high parallel spins, ends instead in a metal. That lies 24 meV per atom above the lowest state that a search of the orbitals finds, with both on a starting guess that a learned potential had relaxed and DFT hadn't."]}}